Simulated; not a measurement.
{"formula": "LiZnP", "space_group": "F-43m", "property": "an insulator's quasiparticle gap, as photoemission measures it", "method": {"name": "G₀W₀, starting from the crystal as relaxed in r²SCAN", "program": "dft", "settings": {"start": "r²SCAN"}, "as_run": ["G₀W₀ from r²SCAN, by the DFT code, on the structure that r²SCAN relaxed in the DFT code, with the screening's full dependence on frequency and without spin–orbit coupling or phonons."], "by_quantity": ["band gap, least direct gap: G₀W₀ from r²SCAN"], "in_general": "One step of many-body perturbation theory corrects a starting functional's band edges for screened exchange and correlation. Excitons, phonons and spin–orbit coupling, which usually lower absorption edges, are left out. Started from r²SCAN it averaged 0.1 eV above 24 simple solids' measured gaps, and started from HSE06 0.3, scattering by 0.2. From r²SCAN, shallow filled d levels left gaps too narrow, by 1.4 eV in CuCl and 0.5 in ZnO, probably partly because our basis is incomplete. The DFT code calculates the quasiparticle levels. Our own scripts extrapolate them in plane waves and k-points, interpolate the corrections onto the crystal's denser bands, and for heavy atoms may estimate spin–orbit coupling from its effect in r²SCAN."}, "notes": ["G₀W₀ from r²SCAN, by the DFT code, on the structure that r²SCAN relaxed in the DFT code, with the screening's full dependence on frequency and without spin–orbit coupling or phonons."], "values": {"band_gap_by_G₀W₀_from_r²SCAN_in_eV": 2.08, "least_direct_gap_by_G₀W₀_from_r²SCAN_in_eV": 2.65, "excess_of_the_least_direct_gap_over_the_band_gap_by_G₀W₀_from_r²SCAN_in_eV": 0.56}, "structure": {"cell": {"a": 5.705}, "sites": [["Li", "4a", 0, 0, 0], ["Zn", "4b", 0.5, 0.5, 0.5], ["P", "4c", 0.25, 0.25, 0.25]], "relaxed_in": "r²SCAN", "starting_structure": "a measured one from the Crystallography Open Database"}, "notes_on_the_results": {"notes": ["Band gap by G₀W₀: 2.08 eV, indirect, from Γ to X. The least direct gap is 2.65 eV, at Γ.", "In r²SCAN, G₀W₀'s two edge states lie 1.58 eV apart. With bare exact exchange in place of r²SCAN's exchange and correlation they would lie 6.7 eV apart, so screening takes back 4.6 eV. The quasiparticles' weights Z are 0.77 at the top and 0.80 at the bottom.", "Convergence: 512 k-points, with the screening and the empty bands cut off at 100 eV, give an unconverged 1.92 eV. Extrapolating the mesh, from 128 and 512 points, changes that by +0.01 eV. Extrapolating the basis, by runs with harder PAW files and cutoffs of up to 600 eV on a coarser mesh, changes it by +0.16 eV. The numerical error is about ±0.05 eV, mostly from the basis.", "Spin–orbit coupling changes r²SCAN's gap by under 0.02 eV."], "on_the_method": {"caveats": ["The numerical error is about ±0.05 eV, mostly from the basis."], "uncertainty_of_the_calculation": {"band gap": "0.05 eV"}}}, "run_times": {"this_calculation": ["G₀W₀@r²SCAN quasiparticle energies with their ground state, 7 runs (3 atoms): from 4 s (4×4×4 k-mesh, 115 bands, 100 eV screening cutoff) to 16 s (2×2×2 k-mesh, 1,563 bands, 600 eV screening cutoff) on 4 vCPUs (AMD EPYC), summing to 55 s.", "r²SCAN single point with band energies, 2 runs (3 atoms, 6×6×6 k-mesh): 3 s (bands at 9 k-points) and 3 s (bands at 16 k-points) on 4 vCPUs (AMD EPYC).", "r²SCAN+SOC single point with band energies (3 atoms, 6×6×6 k-mesh, with a search for the band edges over many further k-points): 4 s on 4 vCPUs (AMD EPYC).", "Together these used 4.3 vCPU-minutes."]}}